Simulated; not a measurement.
{"formula": "Na4Pa3TaN8", "space_group": "R-3m", "property": "relaxed structure and formation energy", "method": {"name": "r²SCAN", "program": "dft", "known_error": "On compounds of Pa to Cm in our tests, with or without rVV10, it missed over 50 measured formation enthalpies by 0.07 to 0.08 eV per atom and 147 volumes by 2.2% on average. Its competing phases and elements may have used any of our builds. Put on one zero, their energies agreed within 0.13 meV per atom in nine of ten, but about one magnetic run in fifty ended in another state."}, "notes": ["A learned potential took the relaxation's first steps, and DFT finished it. No distortion of lower symmetry was looked for, except any that an order of spins or orbitals brings, so the crystal may be unstable against one.", "The values with spin–orbit coupling rest on a further run, with no atom moved. All the others leave it out. With Pa to Cm we haven't tested the coupling's effect on the formation energy against measurement, and it can differ much between functionals and between programs.", "The hull is built from a list of measured and predicted phases of these elements, in the same method. Most of those were relaxed by a learned potential and then loosely by DFT, which in a few left the potential's cell as it was.", "In our tests the cohesive energies of 22 transition metals missed by 0.4 eV per atom on average, and a compound carries its elements' errors in proportion.", "In our tests the cohesive energies of Th to Cm missed by up to 1 eV per atom.", "A label such as Na1 counts that element's sites, in the structure's order.", "The formation energy is relative to bcc Na, tetragonal Pa, bcc Ta and N₂ molecules.", "Our list of phases has no other structure of this formula, so none was compared.", "Few compounds of Pa have been made, so a missing competing phase is likelier than usual.", "Protactinium has no stable isotope, so this crystal is radioactive.", "The gap in r²SCAN is typically 20 to 30% too narrow, by our tests.", "With spin–orbit coupling a gap in r²SCAN is usually too narrow, so it needn't be nearer the real one than the gap without."], "caution": "Some of these results are doubtful; see the notes after them.", "structure": {"cell": {"a": 6.911, "c": 16.937}, "sites": [["Na", "3a", 0, 0, 0], ["Na", "9e", 0.5, 0, 0], ["Pa", "9d", 0.5, 0, 0.5], ["Ta", "3b", 0, 0, 0.5], ["N", "6c", 0, 0, 0.2296], ["N", "18h", 0.1579, 0.8421, 0.5623]], "relaxed_in": "r²SCAN", "before_relaxation": {"source": "a calculated one from the Alexandria database", "space_group": "R-3m", "cell": {"a": 6.942, "c": 17.113}, "sites": [["Na", "3a", 0, 0, 0], ["Na", "9e", 0.5, 0, 0], ["Pa", "9d", 0.5, 0, 0.5], ["Ta", "3b", 0, 0, 0.5], ["N", "6c", 0, 0, 0.2289], ["N", "18h", 0.1584, 0.8416, 0.5618]]}}, "values": {"formation_energy_eV_per_atom": -1.311, "energy_above_hull_meV_per_atom": 44, "cohesive_energy_eV_per_atom": 5.67, "band_gap_eV": 1.81, "density_g_per_cm3": 7.67, "volume_Å3_per_atom": 14.59, "magnetic_order": "none", "formation_energy_with_spin_orbit_eV_per_atom": -1.329, "band_gap_with_spin_orbit_eV": 1.39, "dimensions_of_bonding": 3, "is_polar": false, "nearest_neighbours_Å": {"Ta–N": 2.16, "Pa–N": 2.26, "Na–N": 2.63}, "neighbours": {"Na1": "6 N at 2.74 Å [NaN₆ octahedron, angles 83 to 97°]", "Na2": "6 N (4 at 2.63 and 2 at 2.66 Å) [NaN₆ octahedron, angles 77 to 103°]", "Pa": "6 N (2 at 2.26 and 4 at 2.31 Å), 4 Pa at 3.46 Å, 2 Ta at 3.46 Å and 6 Na at 3.46 Å [PaN₆ octahedron, angles 76 to 104°]", "Ta": "6 N at 2.16 Å, 6 Pa at 3.46 Å and 6 Na at 3.46 Å [TaN₆ octahedron, angles 82 to 98°]", "N1": "3 Pa at 2.26 Å and 3 Na at 2.66 Å", "N2": "1 Ta at 2.16 Å, 2 Pa at 2.31 Å and 3 Na (2 at 2.63 and 1 at 2.74 Å)"}, "shortest_distances_of_other_pairs_Å": {"Na–Na": 3.46}, "lowest_mixture_of_other_formulas": [{"formula": "NaPaN2", "space_group": "R-3m", "share_of_atoms": 0.75, "formation_energy_eV_per_atom": -1.435, "structure_is_from": "OQMD"}, {"formula": "NaTaN2", "space_group": "R-3m", "share_of_atoms": 0.25, "formation_energy_eV_per_atom": -1.116, "structure_is_from": "the Materials Project"}], "energy_above_that_mixture_meV_per_atom": 44}, "notes_on_the_results": {"notes": ["Through its 6 N, Na1 shares edges with 6 Na and 6 Pa, and corners with 6 Ta. Through its 6 N, Na2 shares edges with 6 Na, 4 Pa and 2 Ta, and corners with 6 Pa. Through its 6 N, Pa shares edges with 6 Na, 4 Pa and 2 Ta, and corners with 6 Na. Through its 6 N, Ta shares edges with 6 Na and 6 Pa, and corners with 6 Na.", "No moments survive from a start with parallel spins.", "Whether the band gap is direct is left open, since the calculated cell is nearly 4 copies of a smaller one, whose bands it folds together."]}, "run_times": {"relaxation_and_ground_state": ["The learned potential PET-MAD, first guess at the structure, which DFT may not use (16 atoms): 10 s on 4 vCPUs (AMD EPYC).", "r²SCAN single point, 3 runs (16 atoms): from 7 s (3×3×3 k-mesh) to 24 s (50 k-points, spin-polarised) on 4 vCPUs (Intel Xeon), summing to 53 s.", "r²SCAN relaxation (16 atoms, 50 k-points, 6 steps): 17 s on 4 vCPUs (Intel Xeon).", "r²SCAN single point with band energies, 2 runs (16 atoms, 50 k-points): 10 s (bands at 8 k-points) and 19 s (bands at 32 k-points) on 4 vCPUs (Intel Xeon).", "r²SCAN+SOC single point with band energies, 2 runs (16 atoms, 3×3×3 k-mesh): 10 s (bands at 10 k-points) and 10 s (with a search for the band edges over many further k-points) on 16 vCPUs (Intel Xeon).", "Together these used 13 vCPU-minutes."]}}